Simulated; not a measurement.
{"formula": "Zn3BeSe4", "space_group": "I-42m", "property": "point defect", "of": {"defect": "Zn on Se's site"}, "method": {"name": "DD-RSH-CAM supercell at one k-point, with the atoms held where r²SCAN left them after a search in PBEsol, and corrected for its size", "program": "VASP 6.6.1, with our DFT code for the band gap and the permittivities, and pydefect 0.10.1 for the correction"}, "notes": ["Charges from +2 to −4 were calculated, in a supercell of 48 atoms whose images lie 10.4 Å apart. There, at one mean-value k-point, away from Γ, VASP relaxed 22 defect structures with PBEsol, and then, with r²SCAN, the best at each charge that the defect held. A relaxation stops, often at its first step in the second functional, once it is predicted to gain under 4 meV more in the first or 8 meV in the second, and that gain is counted. One that runs out of steps may have up to 50 meV left. The size correction (after Kumagai and Oba) uses a static permittivity of 9.0 to 9.1 by axis.", "Only the nearest neighbours are listed, so longer bonds may be left out.", "The remaining notes are on the crystal's structure and ground state.", "The gap in r²SCAN is typically 20 to 30% too narrow, by our tests."], "caution": "Some of these results are doubtful; see the notes after them.", "values": {"host_band_gap_eV": 3.59, "stable_charges": [2, 1, 0, -1, -2], "transition_levels": [{"charges": "+2/+1", "above_valence_band_eV": 1.9, "below_conduction_band_eV": 1.69}, {"charges": "+1/0", "above_valence_band_eV": 2.2, "below_conduction_band_eV": 1.39}, {"charges": "0/-1", "above_valence_band_eV": 2.71, "below_conduction_band_eV": 0.89}, {"charges": "-1/-2", "above_valence_band_eV": 3.51, "below_conduction_band_eV": 0.09}]}, "structure": {"cell": {"a": 5.542, "c": 11.049}, "sites": [["Zn", "2a", 0, 0, 0], ["Zn", "4d", 0, 0.5, 0.25], ["Be", "2b", 0, 0, 0.5], ["Se", "8i", 0.2342, 0.2342, 0.3815]], "relaxed_in": "r²SCAN", "starting_structure": "a calculated one from the Alexandria database"}, "ground_state": {"method": "r²SCAN", "program": "our DFT code", "energy_above_hull_meV_per_atom": 10, "magnetic_order": "none"}, "notes_on_the_results": {"notes": ["VASP then ran DD-RSH-CAM on five of the defect's structures and on the perfect cell, with the atoms held. Those are the states that were stable in r²SCAN or might become so, and the hybrid hasn't tested any other charge. The valence-band top is the perfect cell's highest level, moved by r²SCAN's step from its k-point to the true top, and the gap of 3.6 eV is DD-RSH-CAM's by our DFT code. DD-RSH-CAM's share of exact exchange falls from 100% at short range to 16% at long range, which is the inverse of the crystal's electronic permittivity, and is half way between at 0.4 Å.", "As the Fermi level rises through the gap, the defect's charge goes from +2 to +1, then 0, then −1, then −2. (+2/+1) lies 1.90 eV above the valence-band top and 1.69 eV below the conduction-band bottom. (+1/0) lies 2.20 eV above the valence-band top and 1.39 eV below the conduction-band bottom. (0/−1) lies 2.71 eV above the valence-band top and 0.89 eV below the conduction-band bottom. (−1/−2) lies 3.51 eV above the valence-band top and 0.09 eV below the conduction-band bottom.", "Counting from the valence-band top, the study from r²SCAN's energies, in HSE06's gap of 3.0 eV, has (+2/+1) at 1.32 eV; (+1/0) at 1.57 eV; (0/−1) at 2.18 eV; (−1/−2) at 2.91 eV. That puts (+2/+1) 1.66 eV, (+1/0) 1.40 eV, (0/−1) 0.80 eV and (−1/−2) 0.07 eV below HSE06's conduction-band bottom.", "At a charge of −2, it has 1 Be at 2.13 Å and 3 Zn at 2.36 to 2.43 Å, where Se had 1 Be at 2.25 Å and 3 Zn at 2.45 Å, and lies 0.6 Å off the site, and one Zn atom has moved 1.1 Å off its site. At a charge of −1, with one unpaired electron and 72% of the atoms' spin on two Zn and one Be, it has 1 Be at 2.24 Å and 3 Zn at 2.36 to 2.49 Å, where Se had 1 Be at 2.25 Å and 3 Zn at 2.45 Å, and lies 0.4 Å off the site, and 2 Zn atoms have moved 0.7 to 0.8 Å off their sites. At a charge of 0, it has 1 Be at 2.33 Å and 3 Zn at 2.48 to 2.51 Å, where Se had 1 Be at 2.25 Å and 3 Zn at 2.45 Å, and lies 0.3 Å off the site, and 2 Zn atoms have moved 0.7 Å off their sites. At a charge of +1, with one unpaired electron and 70% of the atoms' spin on two Zn and one Be, it has 1 Be at 2.38 Å and 3 Zn at 2.48 to 2.84 Å, where Se had 1 Be at 2.25 Å and 3 Zn at 2.45 Å. At a charge of +2, it has 1 Be at 2.70 Å and 3 Zn at 2.78 to 2.89 Å, where Se had 1 Be at 2.25 Å and 3 Zn at 2.45 Å.", "That near the conduction-band bottom, and at so high a charge, (−1/−2) may not lie in the gap at all, given the error of the correction for the cell's size."], "on_the_method": {"known_error": "This sort of defect wasn't checked systematically, but donors' levels deeper than 0.1 eV were 0.4 eV from measured ones on average, and anion vacancies' 0.2 eV."}}, "run_times": {"this_property": ["Our DFT code, r²SCAN DFPT permittivity and Born charges with their ground state (8 atoms, 5×5×5 k-mesh, further k-points of its own for the field's response): 10 s on 16 vCPUs (AMD EPYC).", "Our DFT code, RPA@r²SCAN dielectric matrix at one q-point with its ground state (8 atoms, 4 k-points, 708 empty bands, 150 eV screening cutoff): 11 s on 16 vCPUs (AMD EPYC).", "Our DFT code, DD-RSH-CAM single point (8 atoms, 75 k-points): 39 s on 16 vCPUs (AMD EPYC).", "Our DFT code, r²SCAN single point (8 atoms, 75 k-points): 7 s on 4 vCPUs (AMD EPYC).", "Our DFT code, HSE06 single point (8 atoms, 75 k-points): 23 s on 16 vCPUs (AMD EPYC).", "Our DFT code, r²SCAN single point with band energies (8 atoms, 147 k-points, bands at 4 k-points): 8 s on 4 vCPUs (AMD EPYC).", "Our DFT code, r²SCAN DFPT Γ-point phonons, permittivity and Born charges with their ground state (8 atoms, 5×5×5 k-mesh, further k-points of its own for the field's response): 26 s on 16 vCPUs (AMD EPYC).", "pydefect, finite-size charge corrections, 29 runs: 2 to 3 s each on 4 vCPUs (AMD EPYC), summing to 62 s.", "Its runs, timed or not, include those on the perfect crystal, and the semilocal search for the defect's structures."]}}